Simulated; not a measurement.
{"material": "Co₂Si on O-terminated diamond(001)", "family": "contacts to diamond", "design": {"semiconductor": "diamond", "face": "(001)", "contact": "Co2Si", "termination": "O"}, "name": "Co₂Si on O-terminated diamond(001)", "semiconductor": "diamond", "semiconductor_face": "(001)", "contact": "Co2Si", "contact_structure": "Co₂Si type", "contact_space_group": "Pnma", "spin": "parallel moments", "terminating_element": "O", "segregated_element": null, "method": "Periodic cells of alternating semiconductor and contact, each with two interfaces and its own orientation of the contact, which takes the strain. The learned potential PET-MAD chose each cell's endings and arrangement. Our DFT code then relaxed all but the semiconductor's middle in r²SCAN (PAW, 480 eV). A barrier joins r²SCAN's Fermi level to the bulk's HSE06 band edges through the electrostatic potential in that middle, with spin–orbit coupling in the valence edge. It and the interface energy are means of the cell's two interfaces. The interface energy is against the bulk semiconductor and the strained contact, whose strain energy is the learned potential's, at the chemical potentials given, which are in the middle of any range that is left free, and against the pure element for any added atoms. That with no reservoir has each cell at the potentials that favour it least, of those that the two crystals allow. A relaxation has settled once its forces are under 0.12 eV/Å and the next step promises under 0.03 eV, or once they are under 0.35 eV/Å and two steps have gained under 0.03 eV.", "check_against_measurements": {"summary": "This method failed its comparison with measurements on such contacts. Against published hole barriers of 38 contacts on bare or terminated diamond, it was 0.62 eV off (root mean square), and 0.31 eV too high on average. The difference between two contacts or terminations was 0.66 eV off, which ties with the 0.67 eV of predicting none. Compounds and interface energies are unchecked. That comparison came before terminated faces were made to keep their order, and a rerun of most of those cases was no better. The calculated gap is 5.30 eV, against a measured 5.47 (as quoted by Baumann and Nemanich, Journal of Applied Physics 83, 2072, 1998). So these values are this method's, and aren't known to be a real contact's.", "properties": {}}, "notes": ["the interface energy includes the added atoms' binding, against their own gas or crystal, so it can be negative", "every interface is clean and at 0 K; the search lets the outer 3 to 4 Å of each crystal mix, which for a reactive metal can take up most or all of the contact, as that may be only 11 Å thick", "the search is short and can miss the lowest arrangement, and the barriers have no image lowering or band bending", "the k-mesh is shifted to leave out the zone's centre, so states at a band's very edge aren't sampled; a negative barrier means that the Fermi level lies in the band, and its size is rough", "VASP supplied the band edges' small steps from the k-mesh to the true extrema, and the spin–orbit shift", "each face has one terminating atom for each of its outer atoms, and the search favoured arrangements that keep that layer on it under the contact", "the learned potential has no spin; in r²SCAN the moments were set parallel and no other order was tried, though the real crystal may be antiferromagnetic or nonmagnetic"], "caution": "Some of these results are doubtful; see the notes after them.", "electron_barrier_eV": 2.57, "hole_barrier_eV": 2.72, "hse06_band_gap_eV": 5.3, "interface_energy_J_per_m2": -1.7, "interface_energy_with_no_reservoir_J_per_m2": -1.48, "values_are": "means over the cells", "cells_without_a_result": 0, "barrier_standard_error_eV": 0.37, "barrier_standard_error_is": "from the 0.52 eV by which such a contact's cells usually scatter", "chemical_potentials_against_the_elements_eV": {"C": 0.0, "Co": -0.25, "Si": -0.5}, "cells": [{"contact_face": "(001)", "contact_strains_percent": [3.8, 1.9], "area_angstrom2": 38.0, "formula": "C108Co28O12Si16", "electron_barrier_eV": 2.56, "hole_barrier_eV": 2.73, "interface_energy_J_per_m2": -1.88, "k_mesh": [6, 4, 1], "largest_force_eV_per_angstrom": 0.449, "relaxation_settled": false, "thickest_mixed_layer_angstrom": 0.0, "contact_atoms": 44, "contact_atoms_over_3.6_angstrom_from_the_semiconductors": 36, "structure_from_the_learned_potential": {"lattice_angstrom": [[5.035, 0.0, 0.0], [0.0, 7.553, 0.0], [-0.124, 2.511, 31.681]], "species": ["Co", "Co", "Co", "Co", "Si", "Si", "Co", "Co", "Co", "Co", "Si", "Si", "O", "O", "O", "O", "O", "O", "C", "C", "C", "C", "C", "C", "C", "C", "C", "C", "C", "C", "C", "C", "C", "C", "C", "C", "C", "C", "C", "C", "C", "C", "C", "C", "C", "C", "C", "C", "C", "C", "C", "C", "C", "C", "C", "C", "C", "C", "C", "C", "C", "C", "C", "C", "C", "C", "C", "C", "C", "C", "C", "C", "C", "C", "C", "C", "C", "C", "C", "C", "C", "C", "C", "C", "C", "C", "C", "C", "C", "C", "C", "C", "C", "C", "C", "C", "C", "C", "C", "C", "C", "C", "C", "C", "C", "C", "C", "C", "C", "C", "C", "C", "C", "C", "C", "C", "C", "C", "C", "C", "C", "C", "C", "C", "C", "C", "O", "O", "O", "O", "O", "O", "Si", "Si", "Co", "Co", "Co", "Co", "Si", "Si", "Co", "Co", "Co", "Co", "Si", "Si", "Co", "Co", "Co", "Co", "Si", "Si", "Co", "Co", "Co", "Co", "Si", "Si", "Co", "Co", "Co", "Co", "Si", "Si"], "cartesian_positions_angstrom": [[4.722, 3.172, -12.218], [4.722, 6.912, -12.219], [2.207, 6.903, -11.676], [2.207, 3.181, -11.673], [3.434, 1.264, -11.125], [3.505, 5.041, -11.021], [0.701, 1.264, -10.897], [0.731, 5.043, -10.661], [3.933, 3.071, -9.873], [3.933, 7.009, -9.876], [1.273, 2.98, -9.551], [1.275, 7.099, -9.556], [2.58, 7.428, -8.461], [2.579, 2.648, -8.455], [0.064, 2.606, -8.355], [0.067, 7.466, -8.36], [3.796, 5.036, -7.88], [1.272, 5.033, -7.852], [2.956, 7.517, -7.105], [2.962, 2.555, -7.102], [4.621, 2.547, -7.06], [4.619, 7.521, -7.067], [2.546, 5.032, -7.05], [5.008, 5.034, -7.04], [2.591, 1.258, -6.31], [4.952, 1.255, -6.27], [2.565, 6.295, -6.226], [2.562, 3.772, -6.223], [5.001, 6.296, -6.211], [4.994, 3.776, -6.211], [1.256, 1.261, -5.447], [1.265, 6.32, -5.37], [1.257, 3.75, -5.369], [3.77, 1.256, -5.301], [3.778, 6.263, -5.283], [3.778, 3.81, -5.279], [1.262, 2.506, -4.483], [1.262, 0.013, -4.483], [1.262, 5.035, -4.466], [3.773, -0.003, -4.426], [3.774, 2.519, -4.429], [3.774, 5.037, -4.4], [2.518, 0.0, -3.561], [2.518, 2.518, -3.561], [2.518, 5.036, -3.561], [0.0, 0.0, -3.561], [0.0, 2.518, -3.561], [0.0, 5.036, -3.561], [2.518, 1.259, -2.67], [2.518, 3.777, -2.67], [2.518, 6.294, -2.67], [0.0, 1.259, -2.67], [0.0, 3.777, -2.67], [5.036, 6.294, -2.67], [3.777, 6.294, -1.78], [3.777, 1.259, -1.78], [3.777, 3.777, -1.78], [1.259, 6.294, -1.78], [1.259, 1.259, -1.78], [1.259, 3.777, -1.78], [3.777, 7.553, -0.89], [3.777, 2.518, -0.89], [3.777, 5.036, -0.89], [1.259, 7.553, -0.89], [1.259, 2.518, -0.89], [1.259, 5.036, -0.89], [0.0, 5.036, 0.0], [0.0, 0.0, 0.0], [0.0, 2.518, 0.0], [2.518, 5.036, 0.0], [2.518, 0.0, 0.0], [2.518, 2.518, 0.0], [0.0, 6.294, 0.89], [0.0, 1.259, 0.89], [0.0, 3.777, 0.89], [2.518, 6.294, 0.89], [2.518, 1.259, 0.89], [2.518, 3.777, 0.89], [1.259, 3.777, 1.78], [1.259, 6.294, 1.78], [1.259, 1.259, 1.78], [3.777, 3.777, 1.78], [3.777, 6.294, 1.78], [3.777, 1.259, 1.78], [1.259, 5.036, 2.67], [1.259, 7.553, 2.67], [1.259, 2.518, 2.67], [3.777, 5.036, 2.67], [3.777, 7.553, 2.67], [3.777, 2.518, 2.67], [2.518, 2.518, 3.561], [2.518, 5.036, 3.561], [2.518, 0.0, 3.561], [5.036, 2.518, 3.561], [5.036, 5.036, 3.561], [5.036, 0.0, 3.561], [2.508, 3.778, 4.444], [0.002, 3.778, 4.443], [5.036, 1.254, 4.453], [2.513, 1.249, 4.458], [5.036, 6.296, 4.452], [2.512, 6.302, 4.459], [3.775, 3.779, 5.302], [3.778, 6.294, 5.318], [3.78, 1.261, 5.32], [1.252, 3.782, 5.358], [1.25, 1.248, 5.377], [1.253, 6.302, 5.375], [3.771, 2.548, 6.176], [3.777, 5.009, 6.181], [3.779, 7.552, 6.19], [1.248, 5.065, 6.272], [1.254, 2.496, 6.257], [1.259, 7.548, 6.335], [2.554, 5.038, 7.108], [2.55, 2.52, 7.101], [4.986, 5.037, 7.13], [4.988, 2.509, 7.112], [2.592, -0.001, 7.161], [4.963, 7.567, 7.197], [5.019, 3.77, 7.939], [2.526, 3.776, 7.937], [2.933, 6.272, 7.953], [2.925, 1.287, 7.957], [4.589, 1.295, 7.998], [4.593, 6.274, 7.993], [1.256, 3.782, 8.745], [3.767, 3.775, 8.789], [2.533, 6.211, 9.269], [2.524, 1.349, 9.276], [4.909, 1.393, 9.36], [4.913, 6.169, 9.356], [3.668, 5.848, 10.539], [3.665, 1.716, 10.54], [1.276, 5.727, 10.724], [1.275, 1.836, 10.727], [3.133, 3.782, 11.576], [3.077, 0.004, 11.846], [0.858, 3.781, 11.912], [0.786, 0.004, 11.998], [4.613, 1.915, 12.591], [4.614, 5.646, 12.592], [2.073, 5.642, 13.1], [2.073, 1.918, 13.1], [3.296, 3.779, 13.837], [3.287, 0.002, 14.006], [0.55, 3.777, 14.138], [0.562, 0.0, 14.186], [3.89, 5.644, 15.027], [3.89, 1.911, 15.027], [1.167, 5.657, 15.285], [1.168, 1.898, 15.285], [2.379, 3.777, 16.023], [2.369, 0.001, 16.079], [4.89, 3.779, 16.508], [4.898, 0.002, 16.556], [3.683, 5.674, 17.293], [3.683, 1.88, 17.292], [1.374, 5.682, 17.554], [1.374, 1.869, 17.554], [3.07, 3.775, 18.387], [3.07, -0.001, 18.443], [0.763, 3.776, 18.6], [0.782, -0.001, 18.748]]}, "structure_relaxed_in_r2scan": {"lattice_angstrom": [[5.035, 0.0, 0.0], [0.0, 7.553, 0.0], [-0.133, 2.519, 31.907]], "species": ["Co", "Co", "Co", "Co", "Si", "Si", "Co", "Co", "Co", "Co", "Si", "Si", "O", "O", "O", "O", "O", "O", "C", "C", "C", "C", "C", "C", "C", "C", "C", "C", "C", "C", "C", "C", "C", "C", "C", "C", "C", "C", "C", "C", "C", "C", "C", "C", "C", "C", "C", "C", "C", "C", "C", "C", "C", "C", "C", "C", "C", "C", "C", "C", "C", "C", "C", "C", "C", "C", "C", "C", "C", "C", "C", "C", "C", "C", "C", "C", "C", "C", "C", "C", "C", "C", "C", "C", "C", "C", "C", "C", "C", "C", "C", "C", "C", "C", "C", "C", "C", "C", "C", "C", "C", "C", "C", "C", "C", "C", "C", "C", "C", "C", "C", "C", "C", "C", "C", "C", "C", "C", "C", "C", "C", "C", "C", "C", "C", "C", "O", "O", "O", "O", "O", "O", "Si", "Si", "Co", "Co", "Co", "Co", "Si", "Si", "Co", "Co", "Co", "Co", "Si", "Si", "Co", "Co", "Co", "Co", "Si", "Si", "Co", "Co", "Co", "Co", "Si", "Si", "Co", "Co", "Co", "Co", "Si", "Si"], "cartesian_positions_angstrom": [[4.698, 3.164, -12.302], [4.699, 6.907, -12.302], [2.2, 6.909, -11.801], [2.2, 3.162, -11.801], [3.468, 1.259, -11.231], [3.536, 5.036, -11.172], [0.725, 1.259, -10.95], [0.821, 5.036, -10.688], [4.043, 3.125, -9.964], [4.043, 6.946, -9.962], [1.302, 2.901, -9.593], [1.304, 7.171, -9.592], [2.614, 7.43, -8.464], [2.612, 2.64, -8.47], [0.089, 2.59, -8.336], [0.091, 7.48, -8.335], [3.796, 5.036, -7.893], [1.278, 5.036, -7.847], [2.959, 7.524, -7.12], [2.955, 2.55, -7.126], [4.637, 2.542, -7.073], [4.641, 7.527, -7.072], [2.549, 5.035, -7.045], [5.02, 5.033, -7.04], [2.591, 1.262, -6.312], [4.962, 1.259, -6.26], [2.569, 6.301, -6.229], [2.568, 3.769, -6.23], [5.0, 6.296, -6.207], [5.001, 3.77, -6.207], [1.261, 1.257, -5.441], [1.266, 6.321, -5.371], [1.267, 3.748, -5.372], [3.772, 1.262, -5.302], [3.781, 6.271, -5.283], [3.78, 3.803, -5.286], [1.262, 2.505, -4.485], [1.262, 0.011, -4.483], [1.263, 5.033, -4.473], [3.773, 0.002, -4.428], [3.773, 2.521, -4.428], [3.775, 5.036, -4.412], [2.518, 0.0, -3.561], [2.518, 2.518, -3.561], [2.518, 5.036, -3.561], [0.0, 0.0, -3.561], [0.0, 2.518, -3.561], [0.0, 5.036, -3.561], [2.518, 1.259, -2.67], [2.518, 3.777, -2.67], [2.518, 6.294, -2.67], [0.0, 1.259, -2.67], [0.0, 3.777, -2.67], [5.036, 6.294, -2.67], [3.777, 6.294, -1.78], [3.777, 1.259, -1.78], [3.777, 3.777, -1.78], [1.259, 6.294, -1.78], [1.259, 1.259, -1.78], [1.259, 3.777, -1.78], [3.777, 7.553, -0.89], [3.777, 2.518, -0.89], [3.777, 5.036, -0.89], [1.259, 7.553, -0.89], [1.259, 2.518, -0.89], [1.259, 5.036, -0.89], [0.0, 5.036, 0.0], [0.0, 0.0, 0.0], [0.0, 2.518, 0.0], [2.518, 5.036, 0.0], [2.518, 0.0, 0.0], [2.518, 2.518, 0.0], [0.0, 6.294, 0.89], [0.0, 1.259, 0.89], [0.0, 3.777, 0.89], [2.518, 6.294, 0.89], [2.518, 1.259, 0.89], [2.518, 3.777, 0.89], [1.259, 3.777, 1.78], [1.259, 6.294, 1.78], [1.259, 1.259, 1.78], [3.777, 3.777, 1.78], [3.777, 6.294, 1.78], [3.777, 1.259, 1.78], [1.259, 5.036, 2.67], [1.259, 7.553, 2.67], [1.259, 2.518, 2.67], [3.777, 5.036, 2.67], [3.777, 7.553, 2.67], [3.777, 2.518, 2.67], [2.518, 2.518, 3.561], [2.518, 5.036, 3.561], [2.518, 0.0, 3.561], [5.036, 2.518, 3.561], [5.036, 5.036, 3.561], [5.036, 0.0, 3.561], [2.507, 3.776, 4.445], [0.006, 3.776, 4.443], [5.038, 1.255, 4.453], [2.514, 1.254, 4.454], [5.04, 6.298, 4.453], [2.512, 6.3, 4.455], [3.777, 3.777, 5.295], [3.779, 6.294, 5.319], [3.778, 1.259, 5.32], [1.252, 3.774, 5.367], [1.255, 1.237, 5.374], [1.255, 6.312, 5.378], [3.78, 2.549, 6.173], [3.777, 5.005, 6.173], [3.779, 7.552, 6.189], [1.255, 5.065, 6.261], [1.253, 2.481, 6.26], [1.252, 7.553, 6.342], [2.554, 5.032, 7.101], [2.554, 2.519, 7.097], [4.991, 5.034, 7.121], [4.991, 2.52, 7.122], [2.589, 0.004, 7.153], [4.956, 7.552, 7.202], [5.016, 3.777, 7.955], [2.53, 3.774, 7.945], [2.935, 6.268, 7.948], [2.937, 1.288, 7.95], [4.587, 1.293, 7.995], [4.585, 6.26, 7.996], [1.246, 3.775, 8.752], [3.756, 3.777, 8.805], [2.525, 6.217, 9.237], [2.526, 1.338, 9.239], [4.914, 1.376, 9.342], [4.913, 6.178, 9.342], [3.666, 5.99, 10.578], [3.667, 1.564, 10.578], [1.337, 5.674, 10.811], [1.337, 1.882, 10.811], [3.151, 3.778, 11.512], [2.955, 0.001, 11.91], [0.811, 3.778, 12.037], [0.711, 0.001, 12.084], [4.562, 1.894, 12.693], [4.562, 5.661, 12.693], [2.034, 5.599, 13.174], [2.034, 1.956, 13.174], [3.328, 3.778, 13.871], [3.297, 0.001, 14.082], [0.562, 3.778, 14.267], [0.587, 0.001, 14.292], [3.882, 5.634, 15.087], [3.882, 1.922, 15.087], [1.146, 5.665, 15.429], [1.146, 1.891, 15.429], [2.374, 3.778, 16.141], [2.376, 0.001, 16.189], [4.887, 3.778, 16.615], [4.9, 0.001, 16.649], [3.663, 5.669, 17.371], [3.663, 1.886, 17.372], [1.365, 5.694, 17.718], [1.365, 1.861, 17.718], [3.07, 3.778, 18.495], [3.087, 0.001, 18.529], [0.756, 3.778, 18.738], [0.792, 0.001, 18.923]]}}, {"contact_face": "(011)", "contact_strains_percent": [3.8, -4.3], "area_angstrom2": 38.0, "formula": "C132Co36O12Si20", "electron_barrier_eV": 2.59, "hole_barrier_eV": 2.71, "interface_energy_J_per_m2": -1.51, "k_mesh": [6, 4, 1], "largest_force_eV_per_angstrom": 0.299, "relaxation_settled": true, "thickest_mixed_layer_angstrom": 0.0, "contact_atoms": 56, "contact_atoms_over_3.6_angstrom_from_the_semiconductors": 48, "structure_from_the_learned_potential": {"lattice_angstrom": [[5.035, 0.0, 0.0], [0.0, 7.553, 0.0], [-0.008, -1.275, 38.131]], "species": ["Co", "Co", "Co", "Co", "Co", "Co", "Co", "Si", "Si", "Co", "Co", "Si", "Si", "Co", "O", "O", "O", "O", "O", "O", "C", "C", "C", "C", "C", "C", "C", "C", "C", "C", "C", "C", "C", "C", "C", "C", "C", "C", "C", "C", "C", "C", "C", "C", "C", "C", "C", "C", "C", "C", "C", "C", "C", "C", "C", "C", "C", "C", "C", "C", "C", "C", "C", "C", "C", "C", "C", "C", "C", "C", "C", "C", "C", "C", "C", "C", "C", "C", "C", "C", "C", "C", "C", "C", "C", "C", "C", "C", "C", "C", "C", "C", "C", "C", "C", "C", "C", "C", "C", "C", "C", "C", "C", "C", "C", "C", "C", "C", "C", "C", "C", "C", "C", "C", "C", "C", "C", "C", "C", "C", "C", "C", "C", "C", "C", "C", "C", "C", "C", "C", "C", "C", "C", "C", "C", "C", "C", "C", "C", "C", "C", "C", "C", "C", "C", "C", "C", "C", "C", "C", "C", "C", "O", "O", "O", "O", "O", "O", "Si", "Co", "Si", "Co", "Co", "Si", "Si", "Co", "Co", "Co", "Co", "Co", "Co", "Co", "Si", "Si", "Si", "Si", "Co", "Co", "Co", "Co", "Co", "Co", "Co", "Co", "Si", "Si", "Si", "Si", "Co", "Co", "Co", "Co", "Co", "Co", "Co", "Co", "Si", "Si", "Si", "Si"], "cartesian_positions_angstrom": [[2.893, 4.95, -14.81], [2.067, 1.181, -14.789], [1.037, 3.25, -13.783], [3.838, 7.102, -13.787], [1.3, 6.725, -13.55], [3.59, 2.9, -13.518], [4.562, 5.045, -12.843], [2.241, 4.782, -12.715], [2.571, 1.035, -12.626], [0.235, 1.249, -12.534], [2.698, 6.565, -11.555], [0.098, 6.701, -11.484], [4.95, 3.385, -11.476], [2.274, 2.87, -11.432], [1.255, 6.415, -10.195], [1.126, 3.756, -10.198], [3.787, 3.629, -10.189], [3.94, 6.42, -10.191], [5.037, 1.259, -9.667], [2.512, 1.254, -9.639], [4.191, 3.741, -8.853], [4.233, 6.327, -8.857], [0.857, 6.32, -8.852], [0.807, 3.755, -8.86], [3.801, 1.256, -8.822], [1.238, 1.259, -8.821], [3.856, 5.036, -8.067], [1.185, 5.034, -8.055], [1.216, 2.522, -8.002], [3.825, -0.005, -7.992], [1.228, 7.553, -7.991], [3.818, 2.518, -7.992], [2.523, 5.029, -7.223], [2.525, 7.527, -7.143], [2.519, 2.543, -7.151], [5.036, 5.034, -7.071], [5.041, 0.031, -7.053], [5.038, 2.488, -7.059], [2.52, 3.784, -6.267], [2.523, 6.279, -6.267], [2.522, 1.261, -6.246], [0.003, 3.774, -6.205], [0.002, 6.295, -6.202], [5.04, 1.261, -6.177], [3.771, 3.778, -5.344], [3.771, 6.287, -5.338], [1.269, 3.78, -5.341], [1.273, 6.295, -5.344], [1.274, 1.257, -5.327], [3.77, 1.259, -5.328], [3.772, 5.029, -4.451], [3.766, 7.551, -4.449], [1.269, -0.002, -4.445], [1.263, 5.039, -4.454], [3.768, 2.519, -4.447], [1.268, 2.518, -4.447], [2.518, 0.0, -3.561], [2.518, 2.518, -3.561], [2.518, 5.036, -3.561], [0.0, 0.0, -3.561], [0.0, 2.518, -3.561], [0.0, 5.036, -3.561], [2.518, 1.259, -2.67], [2.518, 3.777, -2.67], [2.518, 6.294, -2.67], [0.0, 1.259, -2.67], [0.0, 3.777, -2.67], [5.036, 6.294, -2.67], [3.777, 6.294, -1.78], [3.777, 1.259, -1.78], [3.777, 3.777, -1.78], [1.259, 6.294, -1.78], [1.259, 1.259, -1.78], [1.259, 3.777, -1.78], [3.777, 7.553, -0.89], [3.777, 2.518, -0.89], [3.777, 5.036, -0.89], [1.259, 7.553, -0.89], [1.259, 2.518, -0.89], [1.259, 5.036, -0.89], [0.0, 5.036, 0.0], [0.0, 0.0, 0.0], [0.0, 2.518, 0.0], [2.518, 5.036, 0.0], [2.518, 0.0, 0.0], [2.518, 2.518, 0.0], [0.0, 6.294, 0.89], [0.0, 1.259, 0.89], [0.0, 3.777, 0.89], [2.518, 6.294, 0.89], [2.518, 1.259, 0.89], [2.518, 3.777, 0.89], [1.259, 3.777, 1.78], [1.259, 6.294, 1.78], [1.259, 1.259, 1.78], [3.777, 3.777, 1.78], [3.777, 6.294, 1.78], [3.777, 1.259, 1.78], [1.259, 5.036, 2.67], [1.259, 7.553, 2.67], [1.259, 2.518, 2.67], [3.777, 5.036, 2.67], [3.777, 7.553, 2.67], [3.777, 2.518, 2.67], [2.518, 2.518, 3.561], [2.518, 5.036, 3.561], [2.518, 0.0, 3.561], [5.036, 2.518, 3.561], [5.036, 5.036, 3.561], [5.036, 0.0, 3.561], [2.516, 6.295, 4.446], [2.516, 1.258, 4.445], [0.0, 6.292, 4.447], [5.033, 3.778, 4.444], [2.515, 3.779, 4.448], [0.001, 1.26, 4.451], [1.259, 6.299, 5.334], [1.251, 3.777, 5.332], [3.779, 3.781, 5.331], [1.264, 1.251, 5.338], [3.775, 6.296, 5.334], [3.77, 1.252, 5.339], [1.254, 2.516, 6.213], [1.259, 7.547, 6.233], [3.77, 2.521, 6.213], [3.771, 7.544, 6.234], [3.776, 5.039, 6.225], [1.254, 5.04, 6.224], [2.51, 2.532, 7.098], [-0.005, 2.504, 7.099], [2.513, 7.539, 7.126], [0.001, 0.003, 7.124], [2.515, 5.026, 7.112], [-0.001, 5.05, 7.113], [2.511, 1.29, 7.959], [5.027, 3.754, 7.958], [2.504, 3.802, 8.027], [2.514, 6.226, 8.025], [5.036, 6.349, 8.034], [5.031, 1.236, 8.03], [3.803, 3.78, 8.876], [3.734, 1.252, 8.88], [1.297, 1.243, 8.895], [1.202, 3.779, 8.9], [3.773, 6.298, 8.93], [1.262, 6.291, 8.966], [3.765, 2.512, 9.703], [1.253, 2.511, 9.705], [4.147, 5.025, 9.728], [1.704, 0.005, 9.763], [3.383, 0.024, 9.759], [0.804, 5.01, 9.791], [-0.0, 2.477, 10.538], [2.516, 2.545, 10.53], [3.575, 4.976, 10.989], [3.764, 0.154, 11.097], [1.385, 0.017, 11.1], [1.092, 4.889, 11.162], [2.352, 4.593, 12.325], [0.213, 0.884, 12.341], [2.583, 0.372, 12.377], [4.676, 4.736, 12.497], [2.226, 2.503, 13.42], [4.911, 2.714, 13.536], [0.189, 6.525, 13.618], [2.893, 6.237, 13.73], [3.888, 0.841, 14.416], [1.122, 4.565, 14.44], [1.403, 0.503, 14.685], [3.622, 4.196, 14.732], [4.571, 6.347, 15.712], [0.356, 2.561, 15.703], [2.66, 2.336, 15.686], [2.213, 6.102, 15.82], [4.795, 4.401, 16.755], [0.171, 0.618, 16.743], [2.882, 0.4, 16.838], [2.062, 4.134, 16.858], [3.89, 2.503, 17.759], [1.035, 6.281, 17.792], [1.383, 2.086, 18.025], [3.544, 5.869, 18.021], [4.564, 0.44, 18.906], [0.365, 4.213, 18.914], [2.666, 3.975, 19.032], [2.285, 0.201, 19.03], [4.793, 6.049, 20.004], [0.136, 2.266, 20.006], [2.892, 2.029, 20.129], [2.052, 5.808, 20.126], [3.91, 4.155, 21.016], [1.036, 0.382, 21.013], [1.386, 3.74, 21.243], [3.564, 7.518, 21.279], [4.576, 2.068, 22.194], [0.349, 5.886, 22.183], [2.666, 5.624, 22.289], [2.256, 1.847, 22.294], [4.794, 0.131, 23.347], [0.207, 3.916, 23.207]]}, "structure_relaxed_in_r2scan": {"lattice_angstrom": [[5.035, 0.0, 0.0], [0.0, 7.553, 0.0], [0.234, -1.085, 38.493]], "species": ["Co", "Co", "Co", "Co", "Co", "Co", "Co", "Si", "Si", "Co", "Co", "Si", "Si", "Co", "O", "O", "O", "O", "O", "O", "C", "C", "C", "C", "C", "C", "C", "C", "C", "C", "C", "C", "C", "C", "C", "C", "C", "C", "C", "C", "C", "C", "C", "C", "C", "C", "C", "C", "C", "C", "C", "C", "C", "C", "C", "C", "C", "C", "C", "C", "C", "C", "C", "C", "C", "C", "C", "C", "C", "C", "C", "C", "C", "C", "C", "C", "C", "C", "C", "C", "C", "C", "C", "C", "C", "C", "C", "C", "C", "C", "C", "C", "C", "C", "C", "C", "C", "C", "C", "C", "C", "C", "C", "C", "C", "C", "C", "C", "C", "C", "C", "C", "C", "C", "C", "C", "C", "C", "C", "C", "C", "C", "C", "C", "C", "C", "C", "C", "C", "C", "C", "C", "C", "C", "C", "C", "C", "C", "C", "C", "C", "C", "C", "C", "C", "C", "C", "C", "C", "C", "C", "C", "O", "O", "O", "O", "O", "O", "Si", "Co", "Si", "Co", "Co", "Si", "Si", "Co", "Co", "Co", "Co", "Co", "Co", "Co", "Si", "Si", "Si", "Si", "Co", "Co", "Co", "Co", "Co", "Co", "Co", "Co", "Si", "Si", "Si", "Si", "Co", "Co", "Co", "Co", "Co", "Co", "Co", "Co", "Si", "Si", "Si", "Si"], "cartesian_positions_angstrom": [[2.734, 4.912, -14.95], [1.888, 1.148, -14.983], [0.924, 3.202, -13.836], [3.661, 7.037, -14.012], [1.104, 6.714, -13.664], [3.469, 2.884, -13.662], [4.422, 5.016, -12.905], [2.147, 4.804, -12.83], [2.386, 1.002, -12.86], [0.023, 1.211, -12.602], [2.725, 6.646, -11.688], [0.057, 6.548, -11.502], [4.922, 3.44, -11.508], [2.3, 2.689, -11.437], [1.22, 6.394, -10.197], [1.123, 3.734, -10.211], [3.777, 3.649, -10.175], [3.89, 6.393, -10.164], [5.028, 1.259, -9.656], [2.504, 1.277, -9.658], [4.189, 3.742, -8.866], [4.223, 6.321, -8.859], [0.838, 6.313, -8.868], [0.797, 3.758, -8.88], [3.803, 1.262, -8.824], [1.237, 1.261, -8.827], [3.848, 5.032, -8.062], [1.184, 5.032, -8.063], [1.213, 2.526, -8.008], [3.822, -0.001, -7.997], [1.223, 7.547, -8.005], [3.815, 2.521, -7.991], [2.518, 5.034, -7.226], [2.52, 7.531, -7.157], [2.514, 2.543, -7.154], [5.033, 5.034, -7.076], [5.04, 0.032, -7.06], [5.036, 2.488, -7.06], [2.515, 3.789, -6.27], [2.515, 6.285, -6.273], [2.515, 1.259, -6.249], [-0.0, 3.775, -6.207], [-0.0, 6.296, -6.208], [5.034, 1.259, -6.179], [3.768, 3.783, -5.346], [3.767, 6.289, -5.348], [1.265, 3.78, -5.344], [1.266, 6.29, -5.345], [1.267, 1.259, -5.329], [3.764, 1.26, -5.328], [3.771, 5.037, -4.452], [3.767, 7.549, -4.451], [1.268, -0.003, -4.45], [1.264, 5.035, -4.452], [3.767, 2.524, -4.45], [1.269, 2.521, -4.449], [2.518, 0.0, -3.561], [2.518, 2.518, -3.561], [2.518, 5.036, -3.561], [0.0, 0.0, -3.561], [0.0, 2.518, -3.561], [0.0, 5.036, -3.561], [2.518, 1.259, -2.67], [2.518, 3.777, -2.67], [2.518, 6.294, -2.67], [0.0, 1.259, -2.67], [0.0, 3.777, -2.67], [5.036, 6.294, -2.67], [3.777, 6.294, -1.78], [3.777, 1.259, -1.78], [3.777, 3.777, -1.78], [1.259, 6.294, -1.78], [1.259, 1.259, -1.78], [1.259, 3.777, -1.78], [3.777, 7.553, -0.89], [3.777, 2.518, -0.89], [3.777, 5.036, -0.89], [1.259, 7.553, -0.89], [1.259, 2.518, -0.89], [1.259, 5.036, -0.89], [0.0, 5.036, 0.0], [0.0, 0.0, 0.0], [0.0, 2.518, 0.0], [2.518, 5.036, 0.0], [2.518, 0.0, 0.0], [2.518, 2.518, 0.0], [0.0, 6.294, 0.89], [0.0, 1.259, 0.89], [0.0, 3.777, 0.89], [2.518, 6.294, 0.89], [2.518, 1.259, 0.89], [2.518, 3.777, 0.89], [1.259, 3.777, 1.78], [1.259, 6.294, 1.78], [1.259, 1.259, 1.78], [3.777, 3.777, 1.78], [3.777, 6.294, 1.78], [3.777, 1.259, 1.78], [1.259, 5.036, 2.67], [1.259, 7.553, 2.67], [1.259, 2.518, 2.67], [3.777, 5.036, 2.67], [3.777, 7.553, 2.67], [3.777, 2.518, 2.67], [2.518, 2.518, 3.561], [2.518, 5.036, 3.561], [2.518, 0.0, 3.561], [5.036, 2.518, 3.561], [5.036, 5.036, 3.561], [5.036, 0.0, 3.561], [2.519, 6.295, 4.451], [2.517, 1.257, 4.449], [-0.003, 6.294, 4.451], [5.036, 3.779, 4.449], [2.518, 3.778, 4.452], [-0.002, 1.257, 4.453], [1.258, 6.292, 5.338], [1.255, 3.781, 5.34], [3.781, 3.779, 5.34], [1.262, 1.257, 5.339], [3.776, 6.29, 5.345], [3.771, 1.258, 5.342], [1.256, 2.518, 6.221], [1.262, 7.548, 6.23], [3.776, 2.52, 6.226], [3.773, 7.548, 6.234], [3.778, 5.036, 6.24], [1.255, 5.041, 6.236], [2.51, 2.533, 7.108], [0.002, 2.502, 7.112], [2.513, 7.544, 7.126], [0.004, 0.003, 7.121], [2.513, 5.03, 7.128], [0.002, 5.046, 7.132], [2.517, 1.288, 7.968], [5.032, 3.748, 7.973], [2.514, 3.799, 8.036], [2.514, 6.239, 8.035], [5.038, 6.354, 8.037], [5.037, 1.229, 8.032], [3.812, 3.777, 8.886], [3.74, 1.258, 8.889], [1.298, 1.252, 8.899], [1.211, 3.78, 8.913], [3.777, 6.302, 8.933], [1.259, 6.289, 8.973], [3.76, 2.516, 9.723], [1.274, 2.512, 9.725], [4.131, 5.031, 9.742], [1.695, 0.007, 9.77], [3.365, 0.027, 9.763], [0.814, 5.015, 9.806], [0.006, 2.466, 10.558], [2.519, 2.553, 10.549], [3.584, 4.993, 10.972], [3.741, 0.142, 11.081], [1.362, 0.034, 11.096], [1.083, 4.903, 11.159], [2.271, 4.727, 12.389], [0.163, 1.068, 12.316], [2.567, 0.328, 12.398], [4.555, 4.655, 12.591], [2.35, 2.549, 13.486], [5.014, 2.761, 13.725], [0.2, 6.51, 13.697], [2.944, 6.274, 13.789], [3.934, 0.867, 14.517], [1.214, 4.601, 14.545], [1.438, 0.553, 14.717], [3.708, 4.263, 14.908], [4.647, 6.391, 15.822], [0.462, 2.6, 15.853], [2.735, 2.401, 15.825], [2.293, 6.18, 15.916], [4.895, 4.448, 16.901], [0.253, 0.657, 16.87], [2.966, 0.464, 16.947], [2.14, 4.209, 16.985], [3.952, 2.565, 17.918], [1.136, 6.349, 17.936], [1.44, 2.172, 18.178], [3.652, 5.956, 18.159], [4.652, 0.525, 19.06], [0.444, 4.298, 19.078], [2.729, 4.071, 19.185], [2.386, 0.304, 19.173], [4.888, 6.138, 20.185], [0.197, 2.352, 20.196], [2.965, 2.131, 20.308], [2.14, 5.912, 20.292], [3.965, 4.252, 21.209], [1.142, 0.483, 21.189], [1.443, 3.863, 21.435], [3.667, 7.647, 21.448], [4.655, 2.19, 22.425], [0.443, 5.998, 22.388], [2.73, 5.769, 22.469], [2.329, 2.006, 22.494], [4.886, 0.248, 23.549], [0.282, 4.029, 23.462]]}}], "notes_on_the_results": {"notes": ["the relaxation of cell 1 stopped before it had settled, so those values aren't a fully relaxed interface's", "the search could add or remove atoms at the chemical potentials given, as if from a reservoir, and the interface energy includes what that gained; had the two crystals been their only source, with pure elements left over, the same cells would give −1.48 J/m², or less if those elements reacted in turn"]}, "run_times": ["structure search with the learned potential PET-MAD, 3 runs (164 to 210 atoms): 1,779 to 2,693 s each on 16 vCPUs (AMD EPYC).", "r²SCAN relaxation in our DFT code, 2 runs (164 to 200 atoms): 1,658 to 1,942 s each on 16 vCPUs (Intel Xeon).", "r²SCAN single point in our DFT code, 2 runs (164 to 200 atoms): 2,030 to 3,695 s each on 16 vCPUs (AMD EPYC)."]}